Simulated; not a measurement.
{"formula": "CsBr", "space_group": "Pm-3m", "property": "relaxed structure and ground state", "method": {"name": "r²SCAN+rVV10", "program": "dft", "in_general": "The crystal is relaxed with density functional theory in a plane-wave PAW code, using r²SCAN+rVV10, with spin. That is r²SCAN, a meta-GGA functional, with the nonlocal rVV10 term for dispersion forces. DFT starts from a learned potential's guess (PET-MAD or PET-OMat) where that lies near the starting structure, and from the starting structure too where the guess goes far. A few collinear magnetic orders are tried wherever a moment survives, and the relaxation keeps the starting symmetry unless such an order lowers it. All this is at 0 K, for perfectly ordered crystals, without zero-point energy, spin–orbit coupling or a Hubbard U."}, "values": {"volume_Å3_per_atom": 38.67, "density_g_per_cm3": 4.57, "formation_energy_eV_per_atom": -2.06, "cohesive_energy_eV_per_atom": 3.19, "band_gap_eV": 5.29, "least_direct_gap_eV": 5.29, "magnetic_order": "none"}, "structure": {"cell": {"a": 4.261}, "sites": [["Cs", "1a", 0, 0, 0], ["Br", "1b", 0.5, 0.5, 0.5]], "relaxed_in": "r²SCAN+rVV10", "starting_structure": "a measured one from the Crystallography Open Database", "before_relaxation": {"space_group": "Pm-3m", "cell": {"a": 4.286}, "sites": [["Cs", "1a", 0, 0, 0], ["Br", "1b", 0.5, 0.5, 0.5]]}}, "measured": ["Measured at an unlisted temperature: a = 4.286 Å (Wyckoff, Crystal Structures, volume 1, 1963; COD 9008788). That cell is probably in the old kX units, and so may be 0.2% too short. The relaxed volume is 1.7% smaller."], "notes_on_the_results": {"notes": ["Relaxed CsBr: space group Pm-3m, 2 atoms in the primitive cell, 38.67 Å³ per atom, 4.57 g/cm³", "Neighbours: Cs has 8 Br at 3.69 Å [CsBr₈ cube]. Br has 8 Cs at 3.69 Å.", "Formation energy: −2.060 eV per atom, from bcc Cs (space group Im-3m) and solid Br₂ (space group Cmce).", "Magnetism: no moments survive from a start with parallel spins.", "Band gap (r²SCAN+rVV10): 5.29 eV, direct, at Γ."]}, "run_times": {"this_calculation": ["The learned potential PET-MAD, first guess at the structure, which DFT may not use (2 atoms): 14 s on 4 vCPUs (Intel Xeon).", "r²SCAN+rVV10 single point (2 atoms, 108 k-points, spin-polarised): 4 s on 4 vCPUs (AMD EPYC).", "r²SCAN+rVV10 relaxation, 2 runs (2 atoms): 5 s (108 k-points, 5 steps) and 8 s (500 k-points, 4 steps) on 4 vCPUs.", "r²SCAN+rVV10 single point with band energies, 2 runs (2 atoms, 108 k-points): 2 s (bands at 48 k-points) and 3 s (bands at 2 k-points) on 4 vCPUs.", "Together these used 2.4 vCPU-minutes."]}}